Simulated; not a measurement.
{"formula": "OsSi", "space_group": "P2_13", "property": "formation and cohesive energy", "units": {"formation energy": "eV per atom", "cohesive energy": "eV per atom"}, "notes": ["The measured volume is a single paper's, mostly at room temperature, and other papers' can differ from it by 1 or 2%.", "These energies are for 0 K, without zero-point motion, and without spin–orbit coupling unless their method names it.", "The starting structure is a measured one from the Crystallography Open Database, with 8 atoms in the primitive cell.", "A method without structure_from relaxed the crystal itself. Its time sums all of its runs on this crystal, with any search of magnetic orders. A method with structure_from starts from that ground state, whose runs its time leaves out, and so does one with relaxed_again_from, which then relaxes the crystal by its own method. Runs on elements and free atoms, which many crystals share, are mostly left out too. Machines differ, so like runs' times can differ severalfold. K-points are counted before symmetry."], "calculated": {"learned potentials": [{"method": "MACE-MPA-0 (a learned potential that was trained on PBE), at its own relaxed structure and not DFT's", "program": "UPET 0.3.1; MACE 0.3.16; ASE 3.30", "values": {"formation energy": -0.375}, "vCPU_hours": 0.28, "longest_run": "The learned potentials MACE-MPA-0, PET-MAD, PET-OMat and PET-OMATPES, relaxation in each (40 atoms): 51 s on 4 vCPUs (AMD EPYC)", "time_is_shared_with": ["PET-MAD", "PET-OMATPES", "PET-OMat"]}, {"method": "PET-MAD (a learned potential that was trained on r²SCAN), at its own relaxed structure and not DFT's", "program": "UPET 0.3.1; MACE 0.3.16; ASE 3.30", "values": {"formation energy": -0.363}, "vCPU_hours": 0.28, "longest_run": "The learned potentials MACE-MPA-0, PET-MAD, PET-OMat and PET-OMATPES, relaxation in each (40 atoms): 51 s on 4 vCPUs (AMD EPYC)", "time_is_shared_with": ["PET-OMATPES", "PET-OMat", "MACE-MPA-0"]}, {"method": "PET-OMat (a learned potential that was trained on PBE), at its own relaxed structure and not DFT's", "program": "UPET 0.3.1; MACE 0.3.16; ASE 3.30", "values": {"formation energy": -0.357}, "vCPU_hours": 0.28, "longest_run": "The learned potentials MACE-MPA-0, PET-MAD, PET-OMat and PET-OMATPES, relaxation in each (40 atoms): 51 s on 4 vCPUs (AMD EPYC)", "time_is_shared_with": ["PET-MAD", "PET-OMATPES", "MACE-MPA-0"]}, {"method": "PET-OMATPES (a learned potential that was trained on r²SCAN), at its own relaxed structure and not DFT's", "program": "UPET 0.3.1; MACE 0.3.16; ASE 3.30", "values": {"formation energy": -0.381}, "vCPU_hours": 0.28, "longest_run": "The learned potentials MACE-MPA-0, PET-MAD, PET-OMat and PET-OMATPES, relaxation in each (40 atoms): 51 s on 4 vCPUs (AMD EPYC)", "time_is_shared_with": ["PET-MAD", "PET-OMat", "MACE-MPA-0"]}], "the local density approximation": [{"method": "LDA", "program": "our DFT code", "notes": ["Its PAW files were made for PBE, and in tests two programs' LDA formation energies typically differed by 0.01 eV per atom, and by 0.02 in oxides."], "values": {"formation energy": -0.4}, "volume_above_measured_percent": -0.5, "vCPU_hours": 0.048, "longest_run": "Our DFT code, LDA relaxation (8 atoms, 250 k-points, 6 steps): 20 s on 4 vCPUs (Intel Xeon)"}], "GGAs": [{"method": "AM05", "program": "VASP 6.6.1", "values": {"formation energy": -0.441}, "volume_above_measured_percent": -0.1}, {"method": "BLYP", "program": "our DFT code", "values": {"formation energy": -0.164}, "volume_above_measured_percent": 11.0, "vCPU_hours": 0.05, "longest_run": "Our DFT code, BLYP relaxation (8 atoms, 250 k-points, 6 steps): 14 s on 4 vCPUs (AMD EPYC)"}, {"method": "PBE", "program": "VASP 6.6.1", "values": {"formation energy": -0.35}, "volume_above_measured_percent": 3.9}, {"method": "PBE", "program": "our DFT code", "values": {"formation energy": -0.348}, "volume_above_measured_percent": 3.9, "vCPU_hours": 0.052, "longest_run": "Our DFT code, PBE relaxation (8 atoms, 250 k-points, 6 steps): 15 s on 4 vCPUs (AMD EPYC)"}, {"method": "PBEsol", "program": "our DFT code", "values": {"formation energy": -0.407}, "volume_above_measured_percent": 0.9, "vCPU_hours": 0.039, "longest_run": "Our DFT code, PBEsol relaxation (8 atoms, 250 k-points, 5 steps): 11 s on 4 vCPUs (AMD EPYC)"}, {"method": "PBEsol", "program": "VASP 6.6.1", "values": {"formation energy": -0.409}, "volume_above_measured_percent": 1.0}, {"method": "revPBE", "program": "our DFT code", "values": {"formation energy": -0.336}, "volume_above_measured_percent": 4.8, "vCPU_hours": 0.057, "longest_run": "Our DFT code, revPBE relaxation (8 atoms, 250 k-points, 6 steps): 23 s on 4 vCPUs (Intel Xeon)"}, {"method": "RPBE", "program": "our DFT code", "values": {"formation energy": -0.331}, "volume_above_measured_percent": 5.1, "vCPU_hours": 0.043, "longest_run": "Our DFT code, RPBE relaxation (8 atoms, 250 k-points, 6 steps): 13 s on 4 vCPUs (AMD EPYC)"}], "GGAs with dispersion forces": [{"method": "BEEF-vdW", "program": "VASP 6.6.1", "values": {"formation energy": -0.343}, "volume_above_measured_percent": 3.6}, {"method": "optB86b-vdW", "program": "VASP 6.6.1", "values": {"formation energy": -0.32}, "volume_above_measured_percent": 3.1}, {"method": "optB88-vdW", "program": "VASP 6.6.1", "values": {"formation energy": -0.249}, "volume_above_measured_percent": 5.6}, {"method": "PBE+D3", "program": "our DFT code", "values": {"formation energy": -0.432}, "volume_above_measured_percent": 0.7, "vCPU_hours": 0.052, "longest_run": "Our DFT code, PBE+D3 relaxation (8 atoms, 250 k-points, 5 steps): 13 s on 4 vCPUs (AMD EPYC)"}, {"method": "rev-vdW-DF2", "program": "VASP 6.6.1", "values": {"formation energy": -0.32}, "volume_above_measured_percent": 3.3}, {"method": "revPBE+D3", "program": "our DFT code", "values": {"formation energy": -0.507}, "volume_above_measured_percent": -1.2, "vCPU_hours": 0.041, "longest_run": "Our DFT code, revPBE+D3 relaxation (8 atoms, 250 k-points, 5 steps): 12 s on 4 vCPUs (AMD EPYC)"}, {"method": "rVV10", "program": "VASP 6.6.1", "values": {"formation energy": -0.227}, "volume_above_measured_percent": 6.6}, {"method": "vdW-DF-cx", "program": "VASP 6.6.1", "values": {"formation energy": -0.357}, "volume_above_measured_percent": 1.9}, {"method": "vdW-DF2", "program": "VASP 6.6.1", "values": {"formation energy": -0.078}, "volume_above_measured_percent": 13.7}, {"method": "vdW-DF3-opt2", "program": "VASP 6.6.1", "values": {"formation energy": -0.325}, "volume_above_measured_percent": 3.0}, {"method": "BEEF-vdW, with its ensemble's spread", "program": "VASP 6.6.1", "relaxed_again_from": "r²SCAN", "uncertainty_of_the_calculation": {"formation energy": 0.16}, "values": {"formation energy": -0.343}}], "meta-GGAs": [{"method": "LAK", "program": "VASP 6.6.1", "values": {"formation energy": -0.341}, "volume_above_measured_percent": 3.1}, {"method": "MS2", "program": "VASP 6.6.1", "values": {"formation energy": -0.229}, "volume_above_measured_percent": 0.3}, {"method": "OFR2", "program": "VASP 6.6.1", "notes": ["In our tests this functional took one or more elements, which it isn't run on, to energies that seem too low by over 0.1 eV per atom. A compound could do the same."], "values": {"formation energy": -0.312}, "volume_above_measured_percent": 1.6}, {"method": "revTPSS", "program": "VASP 6.6.1", "notes": ["In our tests this functional took one or more elements, which it isn't run on, to energies that seem too low by over 0.1 eV per atom. A compound could do the same."], "values": {"formation energy": -0.449}, "volume_above_measured_percent": 0.0}, {"method": "r²SCAN", "program": "our DFT code", "values": {"formation energy": -0.376, "cohesive energy": 6.77}, "volume_above_measured_percent": 1.8, "vCPU_hours": 0.08, "longest_run": "Our DFT code, r²SCAN relaxation (8 atoms, 250 k-points, 5 steps): 25 s on 4 vCPUs (Intel Xeon)"}, {"method": "r²SCAN", "program": "VASP 6.6.1", "values": {"formation energy": -0.374, "cohesive energy": 6.73}, "volume_above_measured_percent": 1.8}, {"method": "r²SCAN", "program": "ABINIT 10.8.3", "values": {"formation energy": -0.388}, "volume_above_measured_percent": 2.1}, {"method": "r²SCAN+D3", "program": "our DFT code", "values": {"formation energy": -0.416}, "volume_above_measured_percent": 0.4, "vCPU_hours": 0.09, "longest_run": "Our DFT code, r²SCAN+D3 relaxation (8 atoms, 250 k-points, 6 steps): 34 s on 4 vCPUs (Intel Xeon)"}, {"method": "r²SCAN+D4", "program": "our DFT code", "values": {"formation energy": -0.403}, "volume_above_measured_percent": 1.0, "vCPU_hours": 0.078, "longest_run": "Our DFT code, r²SCAN+D4 relaxation (8 atoms, 250 k-points, 5 steps): 27 s on 4 vCPUs (Intel Xeon)"}, {"method": "r²SCAN+rVV10", "program": "our DFT code", "values": {"formation energy": -0.374, "cohesive energy": 7.08}, "volume_above_measured_percent": 1.1, "vCPU_hours": 0.097, "longest_run": "Our DFT code, r²SCAN+rVV10 relaxation (8 atoms, 250 k-points, 5 steps): 33 s on 4 vCPUs (Intel Xeon)"}, {"method": "r²SCAN-L", "program": "VASP 6.6.1", "notes": ["In our tests this functional took one or more elements, which it isn't run on, to energies that seem too low by over 0.1 eV per atom. A compound could do the same."], "values": {"formation energy": -0.254}, "volume_above_measured_percent": 3.8}, {"method": "SCAN", "program": "VASP 6.6.1", "values": {"formation energy": -0.364}, "volume_above_measured_percent": -0.5}, {"method": "r²SCAN+rVV10, corrected for spin–orbit coupling", "program": "our DFT code", "structure_from": "r²SCAN+rVV10", "spin_orbit_shift_from": {"formation energy": "r²SCAN+rVV10+SOC in our DFT code", "cohesive energy": "r²SCAN+rVV10+SOC in our DFT code"}, "values": {"formation energy": -0.334}, "vCPU_hours": 0.14, "longest_run": "Our DFT code, r²SCAN+rVV10+SOC single point with band energies (8 atoms, 108 k-points, with a search for the band edges over many further k-points): 27 s on 16 vCPUs (AMD EPYC)"}, {"method": "r²SCAN, corrected for spin–orbit coupling", "program": "our DFT code", "structure_from": "r²SCAN", "spin_orbit_shift_from": {"formation energy": "r²SCAN+SOC in our DFT code", "cohesive energy": "r²SCAN+SOC in our DFT code"}, "values": {"formation energy": -0.336}, "vCPU_hours": 0.17, "longest_run": "Our DFT code, r²SCAN+SOC single point with band energies (8 atoms, 108 k-points, bands at 13 k-points): 34 s on 4 vCPUs (Intel Xeon)"}], "hybrid functionals": [{"method": "B3LYP", "program": "our DFT code", "values": {"formation energy": -0.338}, "volume_above_measured_percent": 6.2, "vCPU_hours": 0.87, "longest_run": "Our DFT code, B3LYP relaxation (8 atoms, 5×5×5 k-mesh, 5 steps): 82 s on 16 vCPUs (AMD EPYC)"}, {"method": "HSE06", "program": "our DFT code", "values": {"formation energy": -0.517}, "volume_above_measured_percent": 0.7, "vCPU_hours": 1.1, "longest_run": "Our DFT code, HSE06 relaxation (8 atoms, 5×5×5 k-mesh, 5 steps): 88 s on 16 vCPUs (AMD EPYC)"}, {"method": "HSE06", "program": "VASP 6.6.1", "values": {"formation energy": -0.522}, "volume_above_measured_percent": 0.4}, {"method": "HSE06+D3", "program": "our DFT code", "values": {"formation energy": -0.614}, "volume_above_measured_percent": -2.9, "vCPU_hours": 0.95, "longest_run": "Our DFT code, HSE06+D3 relaxation (8 atoms, 5×5×5 k-mesh, 6 steps): 90 s on 16 vCPUs (AMD EPYC)"}, {"method": "HSEsol", "program": "our DFT code", "values": {"formation energy": -0.548}, "volume_above_measured_percent": -0.9, "vCPU_hours": 0.87, "longest_run": "Our DFT code, HSEsol relaxation (8 atoms, 5×5×5 k-mesh, 5 steps): 60 s on 16 vCPUs (AMD EPYC)"}, {"method": "PBE0", "program": "our DFT code", "values": {"formation energy": -0.551}, "volume_above_measured_percent": 0.7, "vCPU_hours": 0.7, "longest_run": "Our DFT code, PBE0 relaxation (8 atoms, 5×5×5 k-mesh, 4 steps): 38 s on 16 vCPUs (AMD EPYC)"}, {"method": "r²SCAN0", "program": "our DFT code", "values": {"formation energy": -0.602}, "volume_above_measured_percent": -0.5, "vCPU_hours": 1.1, "longest_run": "Our DFT code, r²SCAN0 relaxation (8 atoms, 5×5×5 k-mesh, 6 steps): 1.9 min on 16 vCPUs (Intel Xeon)"}, {"method": "r²SCANh", "program": "our DFT code", "values": {"formation energy": -0.465}, "volume_above_measured_percent": 0.8, "vCPU_hours": 0.74, "longest_run": "Our DFT code, r²SCANh relaxation (8 atoms, 5×5×5 k-mesh, 4 steps): 46 s on 16 vCPUs (AMD EPYC)"}, {"method": "HSE06, corrected for spin–orbit coupling", "program": "our DFT code", "structure_from": "HSE06", "spin_orbit_shift_from": {"formation energy": "r²SCAN+SOC in our DFT code"}, "values": {"formation energy": -0.477}, "vCPU_hours": 0.63, "longest_run": "Our DFT code, HSE06+SOC single point with band energies (8 atoms, 32 k-points, bands at 5 k-points): 1.8 min on 16 vCPUs (Intel Xeon)"}], "the RPA": [{"method": "RPA", "program": "VASP 6.6.1", "structure_from": "r²SCAN", "uncertainty_of_the_calculation": {"formation energy": 0.03, "cohesive energy": 0.31}, "notes": ["The RPA's orbitals, r²SCAN's and not PBEsol's, were chosen here partly because they matched measured energies and volumes slightly better, in tests that may have included this crystal."], "values": {"formation energy": -0.33, "cohesive energy": 6.9}}], "quantum Monte Carlo and coupled clusters": [{"method": "AFQMC", "program": "Our DFT code; VASP 6.6.1", "structure_from": "r²SCAN", "uncertainty_of_the_calculation": {"cohesive energy": 0.27}, "notes": ["Our DFT code calculated the energy by auxiliary-field quantum Monte Carlo (AFQMC) for the structure that r²SCAN relaxed, in a supercell of 8 atoms at one k-point, with a basis made from PBEsol's orbitals. VASP carried it to the infinite crystal by the random-phase approximation (RPA) on Hartree–Fock orbitals."], "values": {"cohesive energy": 7.13}}]}, "without_a_value": [{"methods": ["diffusion Monte Carlo on cohesion, on r²SCAN in our DFT code"], "why": "Our set-up doesn't run it: This tool has no energy for a free atom of Os."}]}